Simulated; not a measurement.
{"formula": "KZrS2F", "space_group": "P2_1/m", "property": "orbital make-up of the electronic states", "method": {"name": "r²SCAN, with Löwdin's projections of the states", "program": "our DFT code", "known_error": "In our tests on 61 crystals, our DFT code and VASP agreed within 0.05 eV on a centre and 1 point on a share nine times in ten, but another choice of orbitals often changes a share by 10 to 60% of itself, and typically moves a centre by 0.1 eV, or by 0.3 for an early metal's d and 0.7 for a metal's p."}, "notes": ["Our DFT code projects the states on free atoms' orbitals, made orthogonal by Löwdin's method, and our own script averages over energy, so counts and shares are approximate.", "A shell's centre is the mean energy of the middle 80% of its filled states, over all its element's atoms, and its marks are the means around their 10% and 90% points. Its count includes its share of the bonds, so a formally empty shell has one too.", "What a shell has below the lowest energy that is counted, as in the 2s bands of N, O and F, is left out, so its count can be short.", "Energies are from the valence-band top, and states are counted down to −12 eV, or −17 for K 3p. A shell may have gaps between its marks, so its centre is a mean and needn't be a level. Weight in a distant band can pull a mark far out, and the centre too.", "The shares of the highest filled and the lowest empty state are means over any states that are degenerate with them. Those within 0.3 eV can differ, since a flatter band nearby can outweigh that state.", "The rest of the states lies in shells that aren't named, such as most elements' outer s, or in no orbital, as between the atoms. Most metals' empty p shells aren't projected on, so their neighbours' counts and shares take in part of that weight.", "The remaining notes are on the crystal's structure and ground state.", "The gap in r²SCAN is typically 20 to 30% too narrow, by our tests."], "values": {"filled_shells": {"K 3p": {"electrons_per_atom": 6.0, "centre_eV": -12.45, "lower_mark_eV": -12.6, "upper_mark_eV": -12.2}, "Zr 4d": {"electrons_per_atom": 2.3, "centre_eV": -3.1, "lower_mark_eV": -8.9, "upper_mark_eV": -1.0}, "S 3p": {"electrons_per_atom": 4.8, "centre_eV": -1.6, "lower_mark_eV": -3.0, "upper_mark_eV": -0.5}, "F 2p": {"electrons_per_atom": 5.6, "centre_eV": -4.62, "lower_mark_eV": -5.1, "upper_mark_eV": -3.7}}, "shares_within_0.3_eV_of_the_valence_band_top_percent": {"S 3p": 95, "Zr 4d": 2, "F 2p": 1, "the rest": 3}, "shares_within_0.3_eV_of_the_conduction_band_bottom_percent": {"Zr 4d": 73, "S 3p": 17, "the rest": 10}, "shares_of_the_highest_filled_state_percent": {"S 3p": 96, "Zr 4d": 2, "F 2p": 1, "the rest": 2}, "shares_of_the_lowest_empty_state_percent": {"Zr 4d": 73, "S 3p": 15, "the rest": 12}}, "structure": {"cell": {"a": 7.579, "b": 3.743, "c": 8.626, "beta": 108.04}, "sites": [["K", "2e", 0.202, 0.25, 0.3009], ["Zr", "2e", 0.3254, 0.25, 0.8207], ["S", "2e", 0.6575, 0.25, 0.369], ["S", "2e", 0.6829, 0.25, 0.9664], ["F", "2e", 0.0479, 0.25, 0.758]], "relaxed_in": "r²SCAN", "starting_structure": "a calculated one from the Alexandria database"}, "ground_state": {"method": "r²SCAN", "program": "our DFT code", "energy_above_hull_meV_per_atom": 0, "magnetic_order": "none"}, "notes_on_the_results": {"notes": ["The highest energy at which K 3p holds most of the states is −12.31 eV, and the next band begins 0.20 eV above that."]}, "run_times": {"this_property": ["Our DFT code, r²SCAN single point with density of states (10 atoms, 84 k-points, 840-point k-mesh for the density of states): 32 s on 16 vCPUs (Intel Xeon)."]}}